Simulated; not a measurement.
{"formula": "Cd2P3I", "space_group": "C2/c", "property": "elastic stiffness", "method": {"name": "r²SCAN, from the stresses under strains of about 1% with the atoms relaxed, at 0 K", "program": "dft", "known_error": "In our tests of r²SCAN on semiconductors and insulators without moments, the bulk modulus was typically 6% from the measured one (167 crystals), and the shear modulus 4%, mostly too high (57)."}, "notes": ["The constants are the independent ones, in Voigt's notation, with x along a and y in the plane of a and b.", "The first three moduli are a polycrystal's, as Hill's means of Reuss's and Voigt's bounds, and they give the sound speeds and the Debye temperature. The hydrostatic bulk modulus is a single crystal's, in the limit of zero pressure. The minimum conductivity is Cahill's estimate of what vibrations alone would carry in the same solid fully disordered, at high temperature, and isn't the crystal's.", "An elastically stable crystal can still have unstable vibrations.", "The values leave out spin–orbit coupling.", "The remaining notes are on the crystal's structure and ground state.", "A measured crystal that otherwise matches it is reported with a distortion to a lower symmetry, which the calculated one lacks.", "The gap in r²SCAN is typically 20 to 30% too narrow, by our tests."], "structure": {"cell": {"a": 8.32, "b": 9.355, "c": 7.581, "beta": 99.5}, "sites": [["Cd", "8f", 0.2485, 0.1422, 0.221], ["P", "4e", 0, 0.305, 0.25], ["P", "8f", 0.1105, 0.4545, 0.461], ["I", "4e", 0, 0.8788, 0.25]], "relaxed_in": "r²SCAN", "starting_structure": "a measured one from the Crystallography Open Database"}, "values": {"bulk_modulus_GPa": 52.0, "shear_modulus_GPa": 28.8, "young_modulus_GPa": 73.0, "poisson_ratio": 0.27, "elastically_stable": true, "elastic_constants_GPa": {"C11": 96.1, "C12": 45.2, "C13": 23.8, "C22": 96.5, "C23": 29.2, "C33": 85.2, "C44": 28.5, "C55": 23.6, "C66": 34.8, "C15": -2.7, "C25": -2.8, "C35": -3.2, "C46": -4.4}, "density_g_per_cm3": 5.07, "hydrostatic_bulk_modulus_GPa": 51.3, "bulk_modulus_bounds_GPa": [51.3, 52.7], "shear_modulus_bounds_GPa": [28.3, 29.4], "universal_anisotropy_index": 0.22, "bulk_over_shear_modulus": 1.8, "young_moduli_along_x_y_z_GPa": [73.5, 71.1, 74.8], "linear_compressibilities_along_x_y_z_per_TPa": [6.0, 5.08, 8.41], "longitudinal_sound_speed_km_per_s": 4.22, "transverse_sound_speed_km_per_s": 2.38, "mean_sound_speed_km_per_s": 2.65, "debye_temperature_K": 273, "minimum_lattice_thermal_conductivity_W_per_m_K": 0.6}, "ground_state": {"method": "r²SCAN", "program": "dft", "energy_above_hull_meV_per_atom": 4, "magnetic_order": "none"}, "notes_on_the_results": {"notes": ["The remaining notes are on the crystal's structure and ground state.", "The crystal's relaxation began in space group Cc with 12 atoms in the primitive cell, and ended within 0.03 Å of the higher symmetry of space group C2/c."]}, "run_times": {"this_property": ["r²SCAN relaxation in a fixed cell for the elastic constants, 9 runs (12 atoms, 75 k-points): from 8 s (3 steps) to 27 s (6 steps) on 16 vCPUs (AMD EPYC), summing to 2.9 min."]}}